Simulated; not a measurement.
{"series": "Ge in place of the Ga on the dangling bonds in a stack of SiO₂ on the polar faces of Al₀.₂₅Ga₀.₇₅N", "what_changes": "the site", "about": "These values are gathered from the members' own records, and the series may have further members that aren't given here. A pair of members is compared in the methods that have both. The methods disagree on it if two put it in opposite orders, each by more than any stated margin, and it's otherwise too close to tell if one is within that margin. Signs are counted likewise. A percentage is null where the mean size is within the margin. Agreement between methods doesn't show that they're right.", "quantities": [{"quantity": "the energy that passivation takes up, in eV, with atoms exchanged with their elements and the Fermi level at mid-gap in Al₀.₂₅Ga₀.₇₅N"}, {"quantity": "the level +2/+1 with the passivant, in eV over the valence edge of Al₀.₂₅Ga₀.₇₅N", "methods_and_checks": ["Plane-wave PAW DFT, with waves that fade out about a cutoff of 510 eV and end at 561, the one k-point (¼, ¼, ¼) and 0.01 eV of Gaussian smearing. The meta-GGA r²SCAN and the screened hybrid HSE06 each relaxed all the atoms, at a fixed lattice. The learned potential PET-MAD proposed the forms. Each defect is in its lowest held charge, and a group such as OH is whole unless a note says otherwise. A layer's band edges are calculated apart, in the same functional on a k-mesh, and lined up by the potential at its inner atoms. They are the bulk material's, and lack a thin layer's confinement, though a monolayer's are those of the lone sheet. A crystal's have r²SCAN's shift from spin–orbit coupling, which nothing else has, and a glass's lie in the tails of its bands. Against 10 measured activation energies of H₂'s reaction with dangling bonds and of the H's loss, with zero-point terms, HSE06 was 0.35 eV off on average (16% of their size). That missed our marks, but beat predicting no change between like cases. The others' mean misses were: HISS 0.36 eV (17%), r²SCAN 0.39 eV (18%). At the Si and Ge of a channel, its barriers counted from H₂ in the gas were on average 0.33 eV too low (21%), and its energies to free an H atom 0.48 eV too high (18%). Some of the measured barriers count from H₂ dissolved in the oxide, which could move that first error by 0.1 eV (6%) either way. Those are all in Si, SiGe, SiC or SiO₂, and no other material's, passivant's or step's energy was checked. r²SCAN's anharmonic X–H stretches were on average 2.6% from 12 measured ones, some of them on free surfaces. That failed our check, as it did no better between like cases than predicting no change. Against 10 measured levels of dangling bonds at Si and SiC under SiO₂, HSE06 was 0.58 eV off on average (28% of the gap). That failed our check, as it did no better between like cases than predicting no change. On Si its +1/0 levels were on average 0.31 eV too low (28%), and its 0/−1 levels 0.13 eV too high (12%). On SiC those of a C adatom over a second-layer C, which may not be the measured centre, were 2.01 eV too high (62%). On the hollow site, which was tried afterwards, its +1/0 level was 0.43 eV too low (13%), and its 0/−1 level 0.92 eV too high (28%). Against 46 measured levels of main-group defects in bulk crystals, placed in the middle of such stacks' channels, HSE06 gave a value for 43, and was 0.13 eV off on average (7% of the gap). That missed our marks, but beat predicting no change between like cases. Against 24 measured levels of transition metals placed likewise, HSE06 was 0.18 eV off on average (13% of the gap). That passed our check. Against 9 measured levels in insulators, which are less surely assigned, HSE06 gave a value for 7, and was 0.54 eV off on average (8% of the insulator's calculated gap), mostly too low. That missed our marks, but beat predicting no change between like cases. Against 36 measured valence offsets at insulators, HSE06 was 0.73 eV off on average (36% of their size), mostly too low. That missed our marks, but beat predicting no change between like cases. HSE06's isotropic hyperfine couplings were a median of 22% from 9 measured ones. That missed our marks, but beat predicting no change between like cases. For SiO₂ on the polar faces of Al₀.₂₅Ga₀.₇₅N, the HSE06 barrier for holes from Al₀.₂₅Ga₀.₇₅N into amorphous SiO₂, at its (0001) face, is 2.27 eV (70%) under one laboratory's measurement."], "members": [{"member": "a dangling bond on Ga, backed by three N, at H155, 0.5 Å into the Al₀.₂₅Ga₀.₇₅N from interface 1, the metal face, (0001), of Al₀.₂₅Ga₀.₇₅N under SiO₂", "note": "With the passivant: In r²SCAN charge +2 lies 0.83 eV lower, by its relaxation alone, once the defect has moved to a site nearby, which isn't counted here. ", "HSE06": 1.66, "HISS": 2.03, "TASK": 0.87, "r²SCAN": 0.97}, {"member": "a dangling bond on Ga, backed by three N, at H156, 0.6 Å into the Al₀.₂₅Ga₀.₇₅N from interface 1, the metal face, (0001), of Al₀.₂₅Ga₀.₇₅N under SiO₂", "note": "With the passivant: In HSE06 these atoms have left their sites in the clean stack, by up to 1.6 Å: in charge +2, +1 and 0, O152. The energies and levels of such a charge include that rearrangement. ", "HSE06": 1.29, "HISS": 1.56, "TASK": 0.83, "r²SCAN": 0.68}], "agreement": {"margin": 0.05, "HISS against HSE06": {"on_each_member's_sign": {"agree": 2, "disagree": 0}, "on_each_pair's_order": {"agree": 1, "disagree": 0}, "mean_difference": 0.32, "mean_absolute_difference_as_percent_of_the_mean_size": 21.7, "mean_absolute_difference_in_changes_between_members_as_percent_of_their_mean_size": 27.0}, "TASK against HSE06": {"on_each_member's_sign": {"agree": 2, "disagree": 0}, "on_each_pair's_order": {"agree": 0, "disagree": 0, "too_close_to_tell": 1}, "mean_difference": -0.625, "mean_absolute_difference_as_percent_of_the_mean_size": 42.4, "mean_absolute_difference_in_changes_between_members_as_percent_of_their_mean_size": 89.2}, "r²SCAN against HSE06": {"on_each_member's_sign": {"agree": 2, "disagree": 0}, "on_each_pair's_order": {"agree": 1, "disagree": 0}, "mean_difference": -0.65, "mean_absolute_difference_as_percent_of_the_mean_size": 44.1, "mean_absolute_difference_in_changes_between_members_as_percent_of_their_mean_size": 21.6}}}, {"quantity": "the level +1/0 with the passivant, in eV over the valence edge of Al₀.₂₅Ga₀.₇₅N", "methods_and_checks": ["Plane-wave PAW DFT, with waves that fade out about a cutoff of 510 eV and end at 561, the one k-point (¼, ¼, ¼) and 0.01 eV of Gaussian smearing. The meta-GGA r²SCAN and the screened hybrid HSE06 each relaxed all the atoms, at a fixed lattice. The learned potential PET-MAD proposed the forms. Each defect is in its lowest held charge, and a group such as OH is whole unless a note says otherwise. A layer's band edges are calculated apart, in the same functional on a k-mesh, and lined up by the potential at its inner atoms. They are the bulk material's, and lack a thin layer's confinement, though a monolayer's are those of the lone sheet. A crystal's have r²SCAN's shift from spin–orbit coupling, which nothing else has, and a glass's lie in the tails of its bands. Against 10 measured activation energies of H₂'s reaction with dangling bonds and of the H's loss, with zero-point terms, HSE06 was 0.35 eV off on average (16% of their size). That missed our marks, but beat predicting no change between like cases. The others' mean misses were: HISS 0.36 eV (17%), r²SCAN 0.39 eV (18%). At the Si and Ge of a channel, its barriers counted from H₂ in the gas were on average 0.33 eV too low (21%), and its energies to free an H atom 0.48 eV too high (18%). Some of the measured barriers count from H₂ dissolved in the oxide, which could move that first error by 0.1 eV (6%) either way. Those are all in Si, SiGe, SiC or SiO₂, and no other material's, passivant's or step's energy was checked. r²SCAN's anharmonic X–H stretches were on average 2.6% from 12 measured ones, some of them on free surfaces. That failed our check, as it did no better between like cases than predicting no change. Against 10 measured levels of dangling bonds at Si and SiC under SiO₂, HSE06 was 0.58 eV off on average (28% of the gap). That failed our check, as it did no better between like cases than predicting no change. On Si its +1/0 levels were on average 0.31 eV too low (28%), and its 0/−1 levels 0.13 eV too high (12%). On SiC those of a C adatom over a second-layer C, which may not be the measured centre, were 2.01 eV too high (62%). On the hollow site, which was tried afterwards, its +1/0 level was 0.43 eV too low (13%), and its 0/−1 level 0.92 eV too high (28%). Against 46 measured levels of main-group defects in bulk crystals, placed in the middle of such stacks' channels, HSE06 gave a value for 43, and was 0.13 eV off on average (7% of the gap). That missed our marks, but beat predicting no change between like cases. Against 24 measured levels of transition metals placed likewise, HSE06 was 0.18 eV off on average (13% of the gap). That passed our check. Against 9 measured levels in insulators, which are less surely assigned, HSE06 gave a value for 7, and was 0.54 eV off on average (8% of the insulator's calculated gap), mostly too low. That missed our marks, but beat predicting no change between like cases. Against 36 measured valence offsets at insulators, HSE06 was 0.73 eV off on average (36% of their size), mostly too low. That missed our marks, but beat predicting no change between like cases. HSE06's isotropic hyperfine couplings were a median of 22% from 9 measured ones. That missed our marks, but beat predicting no change between like cases. For SiO₂ on the polar faces of Al₀.₂₅Ga₀.₇₅N, the HSE06 barrier for holes from Al₀.₂₅Ga₀.₇₅N into amorphous SiO₂, at its (0001) face, is 2.27 eV (70%) under one laboratory's measurement."], "members": [{"member": "a dangling bond on Ga, backed by three N, at H155, 0.5 Å into the Al₀.₂₅Ga₀.₇₅N from interface 1, the metal face, (0001), of Al₀.₂₅Ga₀.₇₅N under SiO₂", "note": "With the passivant: In r²SCAN charge +2 lies 0.83 eV lower, by its relaxation alone, once the defect has moved to a site nearby, which isn't counted here. ", "HSE06": 1.85, "HISS": 2.34, "TASK": 1.37, "r²SCAN": 1.27}, {"member": "a dangling bond on Ga, backed by three N, at H156, 0.6 Å into the Al₀.₂₅Ga₀.₇₅N from interface 1, the metal face, (0001), of Al₀.₂₅Ga₀.₇₅N under SiO₂", "note": "With the passivant: In HSE06 these atoms have left their sites in the clean stack, by up to 1.6 Å: in charge +2, +1 and 0, O152. The energies and levels of such a charge include that rearrangement. ", "HSE06": 1.8, "HISS": 2.28, "TASK": 1.33, "r²SCAN": 1.22}], "agreement": {"margin": 0.05, "HISS against HSE06": {"on_each_member's_sign": {"agree": 2, "disagree": 0}, "on_each_pair's_order": {"agree": 0, "disagree": 0, "too_close_to_tell": 1}, "mean_difference": 0.485, "mean_absolute_difference_as_percent_of_the_mean_size": 26.6, "mean_absolute_difference_in_changes_between_members_as_percent_of_their_mean_size": 20.0}, "TASK against HSE06": {"on_each_member's_sign": {"agree": 2, "disagree": 0}, "on_each_pair's_order": {"agree": 0, "disagree": 0, "too_close_to_tell": 1}, "mean_difference": -0.475, "mean_absolute_difference_as_percent_of_the_mean_size": 26.0, "mean_absolute_difference_in_changes_between_members_as_percent_of_their_mean_size": 20.0}, "r²SCAN against HSE06": {"on_each_member's_sign": {"agree": 2, "disagree": 0}, "on_each_pair's_order": {"agree": 0, "disagree": 0, "too_close_to_tell": 1}, "mean_difference": -0.58, "mean_absolute_difference_as_percent_of_the_mean_size": 31.8, "mean_absolute_difference_in_changes_between_members_as_percent_of_their_mean_size": 0.0}}}]}